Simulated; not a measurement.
{"formula": "Sr3Zn9Al2", "space_group": "Immm", "property": "orbital make-up of the electronic states", "method": {"name": "r²SCAN, with Löwdin's projections of the states", "program": "our DFT code", "known_error": "In our tests on 61 crystals, our DFT code and VASP agreed within 0.05 eV on a centre and 1 point on a share nine times in ten, but another choice of orbitals often changes a share by 10 to 60% of itself, and typically moves a centre by 0.1 eV, or by 0.3 for an early metal's d and 0.7 for a metal's p."}, "notes": ["Our DFT code projects the states on free atoms' orbitals, made orthogonal by Löwdin's method, and our own script averages over energy, so counts and shares are approximate.", "A shell's centre is the mean energy of the middle 80% of its filled states, over all its element's atoms, and its marks are the means around their 10% and 90% points. Its count includes its share of the bonds, so a formally empty shell has one too.", "In our tests against measurement (in arXiv:1505.05245 and arXiv:2007.11150), r²SCAN put the d states of Zn and Cd 1.6 to 3.2 eV too high.", "Energies are from the Fermi level, and states are counted down to −17 eV. A shell may have gaps between its marks, so its centre is a mean and needn't be a level. Weight in a distant band can pull a mark far out, and the centre too.", "Densities of states are of both spins, and are converged to about 5%, except beside narrow peaks and in dips. Those at the Fermi level are averaged over about 0.1 eV, so beside a steep edge they take in its tail.", "The empty d shell of Sr is projected on for the shares, and not for the counts.", "The d shell of Sr is wide enough to take in part of the neighbours' states, so its weight at the Fermi level can be too high."], "caution": "Some of these results are doubtful; see the notes after them.", "values": {"filled_shells": {"Zn 3d": {"electrons_per_atom": 10.0, "centre_eV": -7.5, "lower_mark_eV": -7.9, "upper_mark_eV": -7.1}, "Al 3p": {"electrons_per_atom": 3.4, "centre_eV": -2.9, "lower_mark_eV": -6.9, "upper_mark_eV": -0.6}}, "states_at_the_fermi_level_per_eV_per_atom": 0.38, "mean_states_per_eV_per_atom_in_ranges_from_the_fermi_level": {"−1.5 to 0 eV": 0.4, "−0.3 to 0 eV": 0.34, "0 to 0.3 eV": 0.43, "0 to 1.5 eV": 0.38}, "shares_at_the_fermi_level_percent": {"Sr 4d": 39, "Al 3p": 14, "Zn 3d": 1, "the rest": 45}, "states_at_the_fermi_level_per_eV_per_atom_of_its_element": {"Sr 4d": 0.69, "Zn 3d": 0.007, "Al 3p": 0.37}}, "structure": {"cell": {"a": 4.344, "b": 9.862, "c": 13.161}, "sites": [["Sr", "2a", 0, 0, 0], ["Sr", "4i", 0, 0, 0.2953], ["Zn", "2d", 0.5, 0, 0.5], ["Zn", "8l", 0, 0.2846, 0.1249], ["Zn", "8l", 0, 0.3467, 0.3339], ["Al", "4h", 0, 0.1946, 0.5]], "relaxed_in": "r²SCAN", "starting_structure": "a calculated one from the Alexandria database"}, "ground_state": {"method": "r²SCAN", "program": "our DFT code", "energy_above_hull_meV_per_atom": 57, "magnetic_order": "none"}, "notes_on_the_results": {"notes": ["Within 1.5 eV of the Fermi level the density of states, per eV and atom and averaged over about 0.1 eV, is highest (0.49) at −0.65 eV. Within 1.5 eV of the Fermi level it is lowest (0.31) at +0.65 eV.", "The rest of the states lies in shells that aren't named, such as most elements' outer s, or in no orbital, as between the atoms. At the Fermi level it is so large that the named shells are a poor description. Most metals' empty p shells aren't projected on, so their neighbours' counts and shares take in part of that weight."]}, "run_times": {"this_property": ["Our DFT code, r²SCAN single point with density of states, 2 runs (14 atoms, 9×9×9 k-mesh, 17×17×17 k-mesh for the density of states): 93 s to 1.8 min each on 16 vCPUs (AMD EPYC).", "Of these, the runs added for the analysis of the shells (methods run: r²SCAN) used 28 vCPU-minutes.", "Of these, the runs added for the analysis of the Fermi level (methods run: r²SCAN) used 25 vCPU-minutes.", "A calculation may also rest on runs that weren't added for it."]}}